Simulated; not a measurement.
{"formula": "MgCd2OsO6", "space_group": "P2_1/c", "property": "magnetic ground state among collinear orders", "method": {"name": "r²SCAN", "program": "dft", "known_error": "On insulators without a U in our tests, it told rightly whether a magnet has a net moment or is an antiferromagnet in 124 of 135, missed measured ordered moments by 0.4 μB on average, and gave an order to 9 of 22 that really have none. Its competing phases and elements may have used any of our builds. Put on one zero, their energies agreed within 0.13 meV per atom in nine of ten, but about one magnetic run in fifty ended in another state."}, "notes": ["The moments are spins alone, and a site's is that within a sphere whose radius is about 0.4 of its atom's shortest bond. That holds only a third to three quarters of a 4d or 5d ion's spin.", "A label such as O1 counts that element's sites, in the structure's order.", "The values with spin–orbit coupling rest on a further run, with no atom moved and the spins started along c. All the others leave it out.", "The magnetic orders were compared without spin–orbit coupling, which is strong on Os, and can change which is lowest."], "caution": "Some of these results are doubtful; see the notes after them.", "structure": {"cell": {"a": 5.376, "b": 5.499, "c": 9.401, "beta": 125.55}, "sites": [["Mg", "2a", 0, 0, 0], ["Cd", "4e", 0.2649, 0.0475, 0.7479], ["Os", "2d", 0.5, 0, 0.5], ["O", "4e", 0.1544, 0.0292, 0.2621], ["O", "4e", 0.2686, 0.7006, 0.0568], ["O", "4e", 0.3659, 0.2194, 0.0558]], "relaxed_in": "r²SCAN", "starting_structure": "a calculated one from the Alexandria database"}, "values": {"magnetic_order": "antiferromagnetic", "kind_of_order_is_decided_in_this_method": true, "net_moment_μB_per_formula_unit": 0.0, "site_moments_μB": {"Os": [0.89, -0.89, 0.78, -0.78], "O1": [0.03, -0.03], "O2": [0.09, -0.09], "O3": [0.05, -0.05]}, "with_spin_orbit": {"sizes_of_spin_moments_μB": {"Os": 0.78}}, "without_it_on_the_same_k_points": {"sizes_of_spin_moments_μB": {"Os": {"from": 0.78, "to": 0.88}}}, "list_of_orders": [{"order": "parallel spins", "energy_meV_per_magnetic_atom": 0}, {"order": "spins opposed in none of the Os–Os pairs at 5.36 Å, half at 5.43 Å and none at 5.46 Å", "energy_meV_per_magnetic_atom": 13.1}, {"order": "spins opposed in half of the Os–Os pairs at 5.36 Å, 1/4 at 5.43 Å and none at 5.46 Å", "energy_meV_per_magnetic_atom": 14.7}, {"order": "spins opposed in all of the Os–Os pairs at 5.36 Å, half at 5.43 Å and none at 5.46 Å", "energy_meV_per_magnetic_atom": 27}, {"order": "the ground state's order (spins opposed in all of the Os–Os pairs at 5.36 Å, half at 5.43 Å and all at 5.46 Å)", "energy_meV_per_magnetic_atom": 53}]}, "ground_state": {"method": "r²SCAN", "program": "dft", "energy_above_hull_meV_per_atom": 0}, "notes_on_the_results": {"notes": ["By their coarse meshes of k-points, the list's energies can be several meV off.", "Spins are opposed in all of the Os–Os pairs at 5.38 Å and in half at 5.40 Å. The spins form alternating (1 1 −1) layers, 3.8 Å apart.", "This is the lowest state found from ten collinear starts. The list's distances and energies, per Os, are from rougher runs with fewer k-points, on the structure relaxed from parallel spins. With the two compared states relaxed and with the full k-points, this state lies 4.9 meV per Os below parallel spins. The list leaves out further states, from +31 up.", "This order ends lower than in the list, after a relaxation that strains the crystal by up to 1.2% and shifts atoms by up to 0.09 Å.", "The ground state's band edges weren't searched for again with spin–orbit coupling, so its gap with that may be too wide.", "Without a U, the gap in r²SCAN of a compound with moments on an open d shell can be several times too narrow."]}}